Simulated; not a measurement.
{"formula": "Cr2AlB6", "space_group": "P6/mmm", "property": "magnetic moments under pressure", "method": {"name": "r²SCAN, from cells of slightly less and more volume with the shape and atoms relaxed, at 0 K", "program": "dft", "known_error": "In our tests of r²SCAN on three strongly magnetic metals, the net moment's fall with pressure was within 12% of the measured one in two of them, but three times too small in YFe₂, and in 29 crystals whose d ln m/d ln V was 1 or more, another meta-GGA found no magnetic order in half, and typically differed by a factor of two in the rest."}, "notes": ["The remaining notes are on the crystal's structure and ground state.", "r²SCAN puts the magnetic metals Cr, Fe and Co too low in energy beside many of their compounds, so one that has been made can seem unstable, most of all where that element is among its competing phases.", "r²SCAN can give a metal moments that are too large, or that the real one lacks, and can choose the wrong order."], "values": {"log_moment_slope_with_log_volume": 1.78, "hydrostatic_bulk_modulus_GPa": 224}, "structure": {"cell": {"a": 5.137, "c": 3.108}, "sites": [["Cr", "2c", "1/3", "2/3", 0], ["Al", "1a", 0, 0, 0], ["B", "6k", 0.3343, 0, 0.5]], "relaxed_in": "r²SCAN", "starting_structure": "a calculated one from the Alexandria database"}, "ground_state": {"method": "r²SCAN", "program": "dft", "energy_above_hull_meV_per_atom": 24, "magnetic_order": "ferromagnetic"}, "notes_on_the_results": {"notes": ["With 2% less and more volume (steps of 0.02 in ln V), and the shape and atoms relaxed, in the same magnetic order, the pressure changes by +4.67 and −4.29 GPa, which is a bulk modulus of 224 GPa. Each 1% of volume changes a by 0.27% and c by 0.47%.", "The integral of the spin density's size, which is 0.48 μB per atom, changes by −3.51% when squeezed and by +3.59% when stretched, so d ln m/d ln V is 1.78. The net moment changes by −0.102 and +0.105 μB per formula unit."]}, "run_times": {"this_property": ["r²SCAN relaxation in a fixed cell, 5 runs (9 atoms, 1,600 k-points, spin-polarised): from 9 s (1 step) to 14 s (3 steps) on 16 vCPUs (Intel Xeon), summing to 52 s."]}}